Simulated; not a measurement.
{"formula": "InAl3N4", "space_group": "Cm", "property": "point defect", "of": {"defect": "In on Al's site", "site": ["Al", "2a", 0.7546, 0, 0.0932]}, "method": {"name": "HSE06 supercell at one k-point, with the atoms held where r²SCAN left them after a search in PBEsol, and corrected for its size", "program": "VASP 6.6.1, with our DFT code for the band gap and the permittivities, and pydefect 0.10.1 for the correction", "known_error": "This sort of defect wasn't checked systematically, but donors' levels deeper than 0.1 eV were 0.3 eV from measured ones on average, and anion vacancies' 0.5 eV."}, "notes": ["VASP then ran HSE06 on one of the defect's structures and on the perfect cell, with the atoms held. Those are the states that were stable in r²SCAN or might become so, and the hybrid hasn't tested any other charge. The valence-band top is the perfect cell's highest level, moved by r²SCAN's step from its k-point to the true top, and the gap of 3.5 eV is HSE06's by our DFT code.", "An electron that might trap itself beside it wasn't sought. Only the nearest neighbours are listed, so longer bonds may be left out.", "The remaining notes are on the crystal's structure and ground state.", "The gap in r²SCAN is typically 20 to 30% too narrow, by our tests."], "caution": "Some of these results are doubtful; see the notes after them.", "values": {"host_band_gap_eV": 3.5, "stable_charges": [0], "transition_levels": []}, "structure": {"cell": {"a": 11.774, "b": 3.202, "c": 5.575, "beta": 117.84}, "sites": [["In", "2a", 0, 0, 0], ["Al", "2a", 0.2443, 0, 0.5813], ["Al", "2a", 0.4968, 0, 0.5036], ["Al", "2a", 0.7546, 0, 0.0932], ["N", "2a", 0.2037, 0, 0.2049], ["N", "2a", 0.4232, 0, 0.734], ["N", "2a", 0.6861, 0, 0.6944], ["N", "2a", 0.9375, 0, 0.2983]], "relaxed_in": "r²SCAN", "starting_structure": "an ordered model of a disordered alloy, made by putting other elements into a structure from the Materials Project or the Crystallography Open Database and relaxing it with the learned potential PET-OMat"}, "ground_state": {"method": "r²SCAN", "program": "our DFT code", "energy_above_hull_meV_per_atom": 85, "magnetic_order": "none"}, "repeats": [{"of": "the study of a defect in HSE06", "report": ["Our DFT code repeated one HSE06 run for each charge that counts, on the structure that was picked from VASP's runs, with its own PAW files. Counting from the valence-band top, it has no level in the gap. VASP's values are in brackets. The gap, the step from the supercell's k-point to the true valence-band top and the permittivity weren't repeated. Our DFT code's orbitals weren't examined, so VASP's runs decide which states count.", "VASP finds no donor level, and the states that our DFT code repeated give none. VASP finds no acceptor level, and the states that our DFT code repeated give none."], "run_times": {"this_calculation": ["Our DFT code, HSE06 single point, 2 runs (72 atoms, 1 k-point): 33 to 36 s each on 16 vCPUs (AMD EPYC).", "Our DFT code, r²SCAN single point with band energies (8 atoms, 225 k-points, bands at 26 k-points): 8 s on 4 vCPUs (AMD EPYC).", "Together these used 19 vCPU-minutes."]}}], "notes_on_the_results": {"notes": ["Charges from +2 to −2 were calculated, in a supercell of 72 atoms whose images lie 9.6 Å apart. There, at one mean-value k-point, away from Γ, VASP relaxed 15 defect structures with PBEsol, and then, with r²SCAN, the best at each charge that the defect held. A relaxation stops, often at its first step in the second functional, once it is predicted to gain under 4 meV more in the first or 8 meV in the second, and that gain is counted. One that runs out of steps may have up to 50 meV left. The size correction (after Kumagai and Oba) uses a static permittivity of 8.7 to 9.7 by axis. Of three sites it is on the one that is lowest at a charge of 0, by 0.10 and 0.52 eV in PBEsol. Its other charges were started only there, and on another site its levels may differ.", "The defect is neutral at every Fermi level, with no level found in the gap. No positive state was found to be stable in the gap. No negative state was found to be stable in the gap.", "Counting from the valence-band top, the study from r²SCAN's energies, in the same gap, has no level in the gap.", "At a charge of 0, it has 4 N at 2.11 to 2.17 Å, where Al had 4 N at 1.91 to 1.98 Å.", "HSE06 often makes so wide a gap too narrow, by a few tenths of an eV or, in the widest, by over 2 eV, so levels may lie further from one edge or both than is given, and one just inside the true gap may be missed."]}, "run_times": {"this_property": ["Our DFT code, r²SCAN single point (8 atoms, 96 k-points): 5 s on 4 vCPUs (AMD EPYC).", "Our DFT code, HSE06 single point with band energies (8 atoms, 108 k-points, bands at 1 k-point): 18 s on 16 vCPUs (AMD EPYC).", "Our DFT code, r²SCAN single point with band energies (8 atoms, 225 k-points, bands at 4 k-points): 6 s on 4 vCPUs (AMD EPYC).", "Our DFT code, r²SCAN DFPT Γ-point phonons, permittivity and Born charges with their ground state (8 atoms, 160 k-points, further k-points of its own for the field's response): 17 s on 16 vCPUs (AMD EPYC).", "pydefect, finite-size charge corrections, 16 runs: 2 to 3 s each on 4 vCPUs (Intel Xeon), summing to 33 s.", "Its runs, timed or not, include those on the perfect crystal, and the semilocal search for the defect's structures."]}}